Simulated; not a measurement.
{"formula": "Rb2NdPuTe4", "space_group": "P2/m", "property": "effective masses", "method": {"name": "r²SCAN+rVV10 without spin–orbit coupling or phonons, as the bare bands' conductivity masses, averaged over each edge's carriers at 300 K", "program": "Our DFT code and BoltzTraP2 26.3.1", "known_error": "We have no test on magnets or on bands as narrow as its electrons', whose masses depend strongly on the functional, and whose real carriers often hop as small polarons."}, "notes": ["A carrier's mass is the harmonic mean over directions.", "The distance to the next band is the least at one k-point, among the states within 0.1 eV of the edge.", "Real 4f levels, which are left out, can lie within the gap, and then take the place of a band edge.", "The moments are held in their order, which a real crystal may have lost at 300 K. Another order, even of nearly the same energy, can halve or double a heavy mass.", "Values are capped at 50 mₑ. A heavier mass is only rough, and the interpolation's noise can make it far too light.", "In reality an actinide's 5f bands are much changed by spin–orbit coupling and by correlation, which are left out, so the figures for any edge that is made of them are only a rough guide.", "The remaining notes are on the crystal's structure and ground state.", "Nd is calculated as trivalent, with its 4f electrons held in the core, so their moment and levels are left out. Its PAW file is pslibrary's, regenerated with an added f projector that was set by agreement with VASP.", "A partly filled 5f shell has several states in r²SCAN, and a calculation can end in one that is up to 0.1 eV per atom above the lowest, with another gap and another ranking of the magnetic orders.", "Spin–orbit coupling, which is left out, splits the 5f bands of plutonium, and may change the band gap markedly.", "With moments on an open 5f shell, the gap in r²SCAN+rVV10 was typically one to two thirds of HSE06's in our tests, both without spin–orbit coupling, which may narrow them.", "r²SCAN+rVV10 can choose the wrong magnetic order, or give one to a crystal that really has none."], "caution": "Some of these results are doubtful; see the notes after them.", "structure": {"cell": {"a": 8.008, "b": 4.601, "c": 8.821, "beta": 107.58}, "sites": [["Rb", "1a", 0, 0, 0], ["Rb", "1e", 0.5, 0.5, 0], ["Nd", "1f", 0, 0.5, 0.5], ["Pu", "1g", 0.5, 0, 0.5], ["Te", "2m", 0.237, 0, 0.7072], ["Te", "2n", 0.2664, 0.5, 0.2949]], "relaxed_in": "r²SCAN+rVV10", "starting_structure": "a calculated one from the Alexandria database"}, "values": {"electron_mass_mₑ": 15, "electron_masses_by_direction_mₑ": {"along b": 6.0, "at 7° from the normal to the bc plane": 41, "at 7° from c": "over 50"}, "electron_density_of_states_mass_mₑ": 12, "effective_density_of_conduction_states_at_300_K_per_cm3": 1.1e+21, "distance_to_the_next_conduction_band_of_its_spin_eV": 0.0, "hole_mass_mₑ": 1.9, "hole_masses_by_direction_mₑ": {"at 4° from a": 0.88, "along b": 3.2, "at 4° from the normal to the ab plane": 9.9}, "hole_density_of_states_mass_mₑ": 1.8, "effective_density_of_valence_states_at_300_K_per_cm3": 5.8e+19, "distance_to_the_next_valence_band_of_its_spin_eV": 0.02}, "ground_state": {"method": "r²SCAN+rVV10", "program": "our DFT code", "energy_above_hull_meV_per_atom": 0, "magnetic_order_without_4f_moments": "antiferromagnetic", "kind_of_order_is_decided_in_this_method": false}, "notes_on_the_results": {"notes": ["Electrons: 5.96 mₑ along b, 40.8 at 7° from the normal to the bc plane and 89 at 7° from c, with a harmonic mean of 14.7. Their density-of-states mass, with all bands and valleys, is 12.5 mₑ. At the edge's own wavevector, the next band of its spin lies 0.09 eV higher. Among the states within 0.1 eV of the edge, that vertical distance falls to zero.", "The gap of these bands, 0.84 eV, is well under HSE06's, 1.90, so their edges may be other states than the real ones, or have other shapes.", "The magnetic cell is twice as large as the crystal's primitive cell. That folds the bands, so the next band can be the same one, brought from another wavevector.", "The remaining notes are on the crystal's structure and ground state.", "The ground state's moments on plutonium are the spins alone, without the orbital moments that spin–orbit coupling brings. The real moments on plutonium, and their order, may be quite different, or they may vanish."]}, "run_times": {"this_property": ["Our DFT code, r²SCAN+rVV10 single point with band energies, 6 runs (16 atoms, 64 k-points, spin-polarised): from 94 s (bands at 32 k-points) to 5.3 min (bands at 320 k-points) on 16 vCPUs, summing to 19 min.", "BoltzTraP2, band interpolation and Boltzmann transport (16 atoms, 12 bands, 444 irreducible k-points): 14 s on 4 vCPUs (Intel Xeon).", "Together these used 5.1 vCPU-hours."]}}